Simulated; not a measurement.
{"formula": "TiCrAg", "space_group": "P4/nmm", "property": "magnetic ordering temperature, exchange couplings and magnons", "method": {"name": "r²SCAN linear response, with a classical Monte Carlo", "program": "The DFT code and UppASD 6.0.2"}, "notes": ["The spins are turned slightly, with all the electrons free to relax, and the energy is mapped on E = −Σ J e·e over pairs of unit vectors, so a positive J favours parallel spins.", "The Curie–Weiss temperature is much rougher than an ordering temperature, and can have the wrong sign where couplings compete.", "A coupling's neighbours are the number of such pairs that an atom of its first site has, on average.", "The remaining notes are on the crystal's structure and ground state.", "r²SCAN puts the magnetic metals Cr, Fe and Co too low in energy beside many of their compounds, so one that has been made can seem unstable, most of all where that element is among its competing phases.", "r²SCAN can give a metal moments that are too large, or that the real one lacks, and can choose the wrong order."], "caution": "Some of these results are doubtful; see the notes after them.", "structure": {"origin_choice": 2, "cell": {"a": 2.924, "c": 11.03}, "sites": [["Ti", "2c", 0.25, 0.25, 0.2195], ["Cr", "2c", 0.25, 0.25, 0.9361], ["Ag", "2c", 0.25, 0.25, 0.5929]], "relaxed_in": "r²SCAN", "starting_structure": "a calculated one from the Alexandria database"}, "values": {"neel_temperature_K": 1860, "mean_field_temperature_K": 3130, "curie_weiss_temperature_K": -1970, "model_keeps_the_order": true, "magnon_bandwidth_meV": 1330, "fastest_magnon_speed_km_per_s": 280, "slowest_magnon_speed_km_per_s": 160, "mean_spins_with_what_they_induce_μB": {"Cr": 1.38}, "chief_couplings": [{"pair": "Cr–Cr", "distance_Å": 2.5, "neighbours": 4, "spins": "opposed", "J_meV": -153.8}, {"pair": "Cr–Cr", "distance_Å": 2.92, "neighbours": 4, "spins": "parallel", "J_meV": 33.2}, {"pair": "Cr–Cr", "distance_Å": 4.14, "neighbours": 4, "spins": "parallel", "J_meV": 6.4}, {"pair": "Cr–Cr", "distance_Å": 4.83, "neighbours": 8, "spins": "opposed", "J_meV": -4.5}, {"pair": "Cr–Cr", "distance_Å": 9.84, "neighbours": 4, "spins": "opposed", "J_meV": -1.1}]}, "ground_state": {"method": "r²SCAN", "program": "dft", "energy_above_hull_meV_per_atom": 46, "magnetic_order": "antiferromagnetic"}, "notes_on_the_results": {"notes": ["The state that began with all its spins parallel has lost its moments, and lies 211 meV per spin above this order in r²SCAN, which is far less than parallel spins do in the model. So its spins don't follow the model, and none of these values can be relied on.", "In this calculation it is a metal. The moment on Ti (0.69 μB) counts as induced, and not as a spin. Induced moments are by Hirshfeld's partitioning.", "All of one atom's couplings add up to: Cr +809 meV. In such a sum each counts as positive where it favours this order. The model fades them out between 12 and 24 Å, and each sum is of the faded ones, though the chief couplings are given whole. In the model, parallel spins lie 659 meV per spin above this order, with the structure held.", "In the model this order is stable against every small turn, so no spiral, canting or other order lies lower.", "In one direction its order has next to no stiffness, since its layers or chains are hardly coupled or since couplings cancel, and a lone layer or chain of such spins never quite orders. So the Monte Carlo's figure is only an estimate: the temperature at which the order spreads across the finite sample that was simulated, or across one of its layers. Whether and where the real crystal orders would depend on its anisotropy and on quantum fluctuations, which are left out.", "The magnons are from linear spin-wave theory without anisotropy. The higher magnons would be broadened by the electrons' spin flips.", "The response is on a k-mesh of 972 points, with a smearing of 0.1 eV.", "A metal's distant couplings converge slowly. In our test on 142 metals of up to 16 atoms, by the force theorem, a k-mesh 1.5 times as fine, with the couplings faded out by 36 Å, changed the mean-field temperature by a median 1%. It changed those stiffnesses and magnon speeds that we would give as values by a median 3%, and one in ten by over 14%, and it reversed the order's stability against small turns in 9 of the metals."]}, "run_times": {"this_property": ["r²SCAN single point (6 atoms, 243 k-points, spin-polarised, light settings): 8 s on 4 vCPUs (AMD EPYC).", "r²SCAN single point with exchange couplings (6 atoms, 972 k-points, spin-polarised): 7.7 min on 4 vCPUs (Intel Xeon).", "UppASD, classical Heisenberg Monte Carlo temperature scan with the model's ground state and spin waves (2 spins and 1,248 couplings per cell, supercells of some thousands of spins): 6.1 min on 4 vCPUs (AMD EPYC).", "Together these used 56 vCPU-minutes."]}}